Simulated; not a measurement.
{"formula": "Sr2Au3Al6", "space_group": "P-62m", "property": "Mössbauer parameters", "of": {"nucleus": "197Au"}, "method": {"name": "r²SCAN", "program": "dft", "known_error": "Those of linear gold(I) were 11 to 38% too small, and those of square-planar gold(III) up to 1.9 mm/s off, most of all where the measured one is near zero."}, "notes": ["Spin–orbit coupling is left out, which can move the gradients at and beside Au. In our tests it moved some heavy elements' by next to nothing, and Bi's in Bi₂Se₃ by over half.", "The line was fitted to shifts from −1.47 to +2.45 mm/s, so one outside that range may be further off."], "values": {"sites": {"Au": {"isomer_shift_mm_per_s": null, "quadrupole_splitting_mm_per_s": -1.46, "Vzz_1e21_V_per_m2": -13.5, "asymmetry": 0.38, "Vzz_axis": "at right angles to c (towards a neighbouring Al)"}}}, "structure": {"cell": {"a": 7.98, "c": 4.258}, "sites": [["Sr", "2c", "1/3", "2/3", 0], ["Au", "3g", 0.3687, 0, 0.5], ["Al", "3f", 0.1902, 0, 0], ["Al", "3g", 0.7013, 0, 0.5]], "relaxed_in": "r²SCAN", "starting_structure": "a calculated one from the Alexandria database"}, "ground_state": {"method": "r²SCAN", "program": "dft", "energy_above_hull_meV_per_atom": 32, "magnetic_order": "none"}, "notes_on_the_results": {"notes": ["The parameters are for atoms at rest. Velocities are for the γ ray of 77.3 keV. The splitting has the sign of eQVzz, for the ground level's tabulated quadrupole moment Q of +547 mb (Stone, IAEA, INDC(NDS)-0833, 2021).", "At Au the isomer shift comes out as +5.23 mm/s.", "At Au, a coarser mesh of k-points changes the quadrupole splitting by 0.11 mm/s.", "By Löwdin's projections in the DFT code, Au's d orbitals hold 9.56 electrons, and dxy + dx²−y² − (dxz + dyz)/2 − dz² is +0.01, with z along the axis of Vzz. These counts move charge from anions to cations, so they compare only between sites with like neighbours, and to about 0.03 electron. A positive imbalance makes Vzz more positive, but uneven p orbitals, which aren't counted, often outweigh it.", "The isomer shift is against a source in Pt, from the density at the nucleus by a straight line that is fitted to the measured shifts of 12 sites. It misses those by nearly a fifth of their range, so the shift isn't given as a value."]}, "run_times": {"this_property": ["r²SCAN single point with electric field gradients (11 atoms, 960 k-points): 25 s on 4 vCPUs (Intel Xeon).", "r²SCAN single point with electric field gradients on a coarser k-mesh as a check (11 atoms, 588 k-points): 15 s on 4 vCPUs (Intel Xeon).", "r²SCAN single point (11 atoms, 588 k-points): 33 s on 4 vCPUs (AMD EPYC).", "Together these used 4.9 vCPU-minutes."]}}